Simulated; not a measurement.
{"formula": "Ta4V2C3As3", "space_group": "C2/c", "property": "Bader charges", "method": {"name": "r²SCAN, with Bader's analysis of the density", "program": "our DFT code", "known_error": "In our tests on over 100 crystals, our DFT code's and VASP's mean charges of an element differed by 0.01 e in the median, and by about 0.3 e at most, in perchlorates, where our DFT code's match a calculation with all the electrons."}, "notes": ["A Bader charge is not an oxidation state: in a salt it's usually smaller, and in an alloy it also counts how the atoms share the space.", "Our own script averages the atoms' charges, and gives any maximum of the density on a bond between two like atoms of a non-metal or metalloid to those atoms.", "Electrons between the atoms, as in an electride, count as an atom's unless the density has a maximum there.", "The values leave out spin–orbit coupling."], "caution": "The crystal's structure or ground state is in some doubt; see the notes after the results.", "values": {"mean_charges_e": {"Ta": 1.66, "V": 1.3, "C": -1.95, "As": -1.13}, "mean_basin_volumes_Å3": {"Ta": 12.3, "V": 9.1, "C": 11.8, "As": 19.6}}, "structure": {"cell": {"a": 9.795, "b": 5.654, "c": 12.119, "beta": 105.65}, "sites": [["Ta", "8f", 0.1153, 0.0873, 0.0967], ["Ta", "8f", 0.2196, 0.0812, 0.4033], ["V", "8f", 0.0512, 0.4191, 0.9129], ["C", "4c", 0.25, 0.25, 0], ["C", "8f", 0.0834, 0.2504, 0.5], ["As", "4e", 0, 0.8945, 0.25], ["As", "8f", 0.1555, 0.4277, 0.2504]], "relaxed_in": "r²SCAN", "starting_structure": "a calculated one from the Open Quantum Materials Database"}, "ground_state": {"method": "r²SCAN", "program": "our DFT code", "energy_above_hull_meV_per_atom": 23, "magnetic_order": "antiferromagnetic"}, "notes_on_the_results": {"notes": ["The remaining notes are on the crystal's structure and ground state.", "Only some starts reach its moments, and DFT often gives such a metal moments that the real one lacks, so this one's may not be real."]}, "run_times": {"this_property": ["Our DFT code, r²SCAN single point with Bader charges (24 atoms, 288 k-points, spin-polarised): 3.0 min on 16 vCPUs (AMD EPYC)."]}}